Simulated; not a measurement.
{"material": "amorphous Zn₆₁Ga₂₂In₁₇ oxide", "family": "amorphous oxide semiconductors", "design": {"base": "Zn", "second": "In", "second_percent": 17, "third": "Ga", "third_percent": 22, "fourth": null, "fourth_percent": 0}, "nominal_atomic_percent": {"Ga": 10.02, "In": 7.74, "O": 54.44, "Zn": 27.79}, "method": "The learned potential PET-MAD-S 1.6 cooled 6 melts of about 101 atoms (starting temperature 2800 to 3400 K) at 62 to 75 K/ps, with its pressure corrected to DFT's, to 45% of their starting temperature, and then to 300 K in a few ps. r²SCAN+rVV10 then relaxed each glass's atoms and volume at 0 K. Springs kept the hot anions from pairing. So fast a quench leaves more disorder than a real glass has, and the composition may really crystallise or unmix. VASP then calculated the cells in r²SCAN+rVV10 at one k-point, without spin. A cell counts as relaxed if no force is over 0.15 eV/Å. A learned potential proposes how the ions follow a strain or a field, and directions in which it slides are pinned. That can leave one cell's modulus a fifth too high. The moduli are Voigt's averages, an upper bound. Neighbours are counted within 1.32 times the cation's usual distance to its three nearest anions, and their means are over the cations. The mean bond length averages each kind of bond's median. The formation energy is from the elements' crystals and molecules, whose runs had their own cutoff and k-meshes, with no correction. The electrons' responses are plain r²SCAN's. ε∞ is from our DFT code, by perturbation theory on a 3×3×3 mesh, with the cells as VASP had relaxed them. The ions' part of κ is VASP's, with Born charges from a finite field at one k-point. The spectrum is VASP's, of independent electrons on a 3×3×3 mesh, with the empty bands raised by HSE06's shift. Tauc's line is fitted where α is 30,000 to 200,000 per cm, and no gap is given where it ends well below the cells' lowest transitions. The index is at 633 nm, from our DFT code's ε∞, with that spectrum's dispersion.", "check_against_measurements": {"summary": "Against measurements on dense films and bulk glasses of oxides and oxynitrides, this method's mean error, and its root-mean-square error in a change, were: density 1% low and 5% (45 cases); Young's modulus 18% low and 21% (29 cases); index 1% high and 3% (34 cases); dielectric constant κ 3% low and 37% (76 cases); Tauc gap 13% low and 23% (31 cases, and 1 with no value). Over amorphous materials of all sorts, they were 1% high and 2% for 50 bond lengths, and 1% high and 13% for 53 coordination numbers. No formation energy or thermal conductivity was compared. Those cases had ε∞ from VASP's finite field at one k-point, so the index and κ with our DFT code's ε∞ haven't been compared with measurements.", "properties": {"density": {"bar": "met", "least_change_taken_as_resolved": "12%"}, "Young's modulus": {"bar": "missed, with an error in a change of 21% (23% among films), against a bar of 11% and 64% for predicting no change", "least_change_taken_as_resolved": "26%"}, "refractive index": {"bar": "missed, with an error in a change of 4.1% among films, against a bar of 3.5% and 19% for predicting no change", "least_change_taken_as_resolved": "7%"}, "dielectric constant κ": {"bar": "missed, with an error in a change of 37% (45% among films), against a bar of 15% and 90% for predicting no change", "least_change_taken_as_resolved": "57%"}, "mean bond length": {"bar": "missed, with an error in a change of 2.7% among films, against a bar of 2% and 22% for predicting no change", "least_change_taken_as_resolved": "4%"}, "mean coordination number": {"bar": "missed, with an error in a change of 13% (15% among films), against a bar of 10% and 69% for predicting no change", "least_change_taken_as_resolved": "17%"}}}, "density_g_per_cm3": {"mean": 5.777, "standard_error": 0.044, "cells": 6}, "youngs_modulus_gpa": {"mean": 100.131, "standard_error": 1.718, "cells": 6}, "refractive_index": {"mean": 2.1, "standard_error": 0.013, "cells": 4}, "static_dielectric_constant": {"mean": 12.496, "standard_error": 0.451, "cells": 4}, "mean_coordination": {"mean": 4.467, "standard_error": 0.038, "cells": 6}, "mean_bond_length_angstrom": {"mean": 2.001, "standard_error": 0.006, "cells": 6}, "formation_energy_ev_per_atom": {"mean": -1.703, "standard_error": 0.004, "cells": 6}, "reuss_lower_bound_on_youngs_modulus_gpa": 94.122, "neighbours": {"Ga": {"O": {"number": 4.279, "median_distance_angstrom": 1.874}}, "In": {"O": {"number": 5.574, "median_distance_angstrom": 2.165}}, "O": {"Ga": {"number": 0.791, "median_distance_angstrom": 1.874}, "In": {"number": 0.794, "median_distance_angstrom": 2.165}, "Zn": {"number": 2.152, "median_distance_angstrom": 1.987}}, "Zn": {"O": {"number": 4.226, "median_distance_angstrom": 1.987}}}, "notes_on_the_results": {"remarks": ["HSE06's highest filled and lowest empty levels at Γ, which may be a defect's, lie 2.55, 2.35, 2.52, 2.25 eV apart in the cells. It puts the six levels on each side of the gap 1.24 eV further apart, on average, than r²SCAN does.", "No Tauc gap is given, since the fitted line ends below the cells' lowest transitions.", "The cells' own indices are 2.068, 2.129, 2.097, 2.106, and those cells' mean density is 5.794 g/cm³."]}, "run_times": ["r²SCAN response to a field in our DFT code, 4 runs (101 atoms): 27 to 34 s each on one H100."]}